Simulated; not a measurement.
{"formula": "VMnRuAl", "space_group": "P4mm", "property": "orbital make-up of the electronic states", "method": {"name": "r²SCAN, with Löwdin's projections of the states", "program": "our DFT code", "known_error": "In our tests on 61 crystals, our DFT code and VASP agreed within 0.05 eV on a centre and 1 point on a share nine times in ten, but another choice of orbitals often changes a share by 10 to 60% of itself, and typically moves a centre by 0.1 eV, or by 0.3 for an early metal's d and 0.7 for a metal's p."}, "notes": ["Our DFT code projects the states on free atoms' orbitals, made orthogonal by Löwdin's method, and our own script averages over energy, so counts and shares are approximate.", "A shell's centre is the mean energy of the middle 80% of its filled states, over all its element's atoms, and its marks are the means around their 10% and 90% points. Its count includes its share of the bonds, so a formally empty shell has one too.", "Energies are from the Fermi level, and states are counted down to −12 eV, or −17 for V 3d and Al 3p. A shell may have gaps between its marks, so its centre is a mean and needn't be a level. Weight in a distant band can pull a mark far out, and the centre too.", "Densities of states are of both spins, and are converged to about 5%, except beside narrow peaks and in dips. Those at the Fermi level are averaged over about 0.1 eV, so beside a steep edge they take in its tail.", "The rest of the states lies in shells that aren't named, such as most elements' outer s, or in no orbital, as between the atoms. Most metals' empty p shells aren't projected on, so their neighbours' counts and shares take in part of that weight.", "The remaining notes are on the crystal's structure and ground state.", "r²SCAN can give a metal moments that are too large, or that the real one lacks, and can choose the wrong order."], "values": {"filled_shells": {"V 3d": {"electrons_per_atom": 3.8, "centre_eV": -2.46, "lower_mark_eV": -4.4, "upper_mark_eV": -0.6}, "Mn 3d": {"electrons_per_atom": 5.7, "centre_eV": -3.03, "lower_mark_eV": -4.5, "upper_mark_eV": -1.3}, "Ru 4d": {"electrons_per_atom": 7.5, "centre_eV": -3.13, "lower_mark_eV": -5.1, "upper_mark_eV": -1.5}, "Al 3p": {"electrons_per_atom": 2.4, "centre_eV": -4.0, "lower_mark_eV": -7.2, "upper_mark_eV": -1.3}}, "states_at_the_fermi_level_per_eV_per_atom": 0.77, "mean_states_per_eV_per_atom_in_ranges_from_the_fermi_level": {"−1.5 to 0 eV": 0.44, "−0.3 to 0 eV": 0.52, "0 to 0.3 eV": 0.93, "0 to 1.5 eV": 1.01}, "shares_at_the_fermi_level_percent": {"Mn 3d": 32, "V 3d": 30, "Ru 4d": 25, "Al 3p": 6, "the rest": 7}, "states_at_the_fermi_level_per_eV_per_atom_of_its_element": {"V 3d": 0.92, "Mn 3d": 0.99, "Ru 4d": 0.78, "Al 3p": 0.19}}, "structure": {"cell": {"a": 3.071, "c": 5.747}, "sites": [["V", "1a", 0, 0, 0], ["Mn", "1b", 0.5, 0.5, 0.2348], ["Ru", "1b", 0.5, 0.5, 0.7387], ["Al", "1a", 0, 0, 0.5006]], "relaxed_in": "r²SCAN", "starting_structure": "a calculated one from the Alexandria database"}, "ground_state": {"method": "r²SCAN", "program": "our DFT code", "energy_above_hull_meV_per_atom": 112, "magnetic_order": "ferrimagnetic"}, "notes_on_the_results": {"notes": ["Within 1.5 eV of the Fermi level the density of states, per eV and atom and averaged over about 0.1 eV, is highest (1.55) at +0.85 eV. It stays above half of that from +0.63 to +1.33 eV. Within 1.5 eV of the Fermi level it is lowest (0.28) at −0.75 eV."]}, "run_times": {"this_property": ["Our DFT code, r²SCAN single point with density of states (4 atoms, 864 k-points, 5,292-point k-mesh for the density of states, spin-polarised): 47 s on 4 vCPUs (AMD EPYC)."]}}